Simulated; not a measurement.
{"formula": "LaMoN3", "space_group": "R3c", "property": "refractive index and optical absorption", "method": {"name": "r²SCAN by independent particles, moved to HSE06's gap, without excitons, local fields, phonons or spin–orbit coupling", "program": "dft", "known_error": "In our tests on 54 crystals with direct gaps over 1.2 eV, it missed the refractive index measured below the gap by 3% on average, while Abbe numbers were about a quarter too high, and absorption near the edge was often only half the measured."}, "notes": ["r²SCAN misplaces the f levels of La, so the transitions from or to them are unreliable.", "The onsets share the error of HSE06's gap. In our tests on 150 semiconductors to which it gave 1 to 4 eV, HSE06 missed the measured gap by 0.3 eV on average, and was up to about 1 eV too narrow in ionic ones.", "Coordinates of k are in the reciprocal axes of the conventional cell.", "The remaining notes are on the crystal's structure and ground state.", "The gap in r²SCAN is typically 20 to 30% too narrow, by our tests."], "caution": "Some of these results are doubtful; see the notes after them.", "structure": {"cell": {"a": 5.694, "c": 14.031}, "sites": [["La", "6a", 0, 0, 0], ["Mo", "6a", 0, 0, 0.247], ["N", "18b", 0.1147, 0.335, 0.3561]], "relaxed_in": "r²SCAN", "starting_structure": "a calculated one from the Materials Project"}, "values": {"refractive_index_at_long_wavelengths": 3.32, "electronic_permittivity": 11.1, "refractive_index_at_589_nm": 3.9, "refractive_index_at_589_nm_by_polarisation": {"across c": 4.15, "along c": 3.34}, "birefringence_at_long_wavelengths": 0.543, "birefringence_at_589_nm": 0.812, "abbe_number": null, "onset_of_direct_absorption_at_1_per_μm_eV": 2.35, "onset_above_band_gap_eV": 0.37, "onset_of_direct_absorption_at_10_per_μm_eV": 2.64, "direct_absorption_at_589_nm_per_μm": 0, "efficiency_of_an_ideal_solar_cell_0.5_μm_thick_by_direct_absorption_percent": 12.5}, "ground_state": {"method": "r²SCAN", "program": "dft", "energy_above_hull_meV_per_atom": 0, "magnetic_order": "none"}, "notes_on_the_results": {"notes": ["Every transition is moved up by 0.60 eV, which makes the least direct gap 2.35 eV, as in HSE06. The band gap in HSE06 is 1.98 eV, and without phonons nothing is absorbed between the two.", "The transition across r²SCAN's least direct gap, at a point near k = (0.36, 0.36, 0), is weak: its Kane energy 2|p|²/m is 0.29 eV, as a mean over polarisations (0.43 across c and 0.01 along c). The first transition at that point whose mean Kane energy is 1 eV or more lies 0.38 eV higher.", "Up to 9 eV, the mean ε₂, smoothed, has a peak of 17 at 3.6 eV.", "The mean index rises by 0.8034 from 656 to 486 nm, for an Abbe number of 3.6, which doesn't count, since the crystal absorbs at or near those wavelengths.", "Sunlight (AM1.5G) offers 15.0 mA/cm² above the band gap of 1.98 eV, of which a film 500 nm thick on a mirror, with no reflection at its front, absorbs 8.1 by direct transitions. With only the radiative loss of a perfect absorber with that gap, a film's efficiency would be 12.5%. With so indirect a gap a real film also absorbs with a phonon's help, as silicon does, and could be far more efficient.", "Spin–orbit coupling, which is left out, narrows the band gap by 0.06 eV, and may move the onsets by as much."]}, "run_times": {"this_property": ["HSE06 single point with band energies (10 atoms, 5×5×5 k-mesh, bands at 6 k-points): 28 s on 16 vCPUs (AMD EPYC).", "r²SCAN single point with independent-particle optics, 2 runs (10 atoms, 5×5×5 k-mesh): 12 s (1 k-point for the optics, 49 empty bands) and 7.2 min (64 empty bands) on 4 vCPUs (AMD EPYC).", "Together these used 37 vCPU-minutes."]}}